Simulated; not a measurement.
{"formula": "La2YNi2B2N3", "space_group": "I4/mmm", "property": "electric field gradients and quadrupole couplings", "method": {"name": "r²SCAN", "program": "our DFT code", "known_error": "In our tests on 74 crystals, 83 quadrupole couplings of various elements lay typically 10% from the measured ones, and within 25% four times in five, though small ones can be far off."}, "notes": ["The gradients are for atoms at rest. Vzz is the tensor's principal value of largest size. A coupling is the size of eQVzz/h, for the isotope's tabulated quadrupole moment Q (Stone, IAEA, INDC(NDS)-0833, 2021). A site's number counts its element's sites in the structure's order.", "The gradient at Ni is less sure than the known error says. In our repeats of gradients over 0.3 × 10²¹ V/m² that passed our other checks, our DFT code's and VASP's sizes differed by over a quarter at 17 of 48 sites of Ni and 12 of 44 of Ir, against 4% of all others."], "caution": "Some of these results are doubtful; see the notes after them.", "structure": {"cell": {"a": 3.662, "c": 19.947}, "sites": [["La", "4e", 0, 0, 0.3737], ["Y", "2a", 0, 0, 0], ["Ni", "4d", 0, 0.5, 0.25], ["B", "4e", 0, 0, 0.193], ["N", "2b", 0, 0, 0.5], ["N", "4e", 0, 0, 0.1201]], "relaxed_in": "r²SCAN", "starting_structure": "a calculated one from the Open Quantum Materials Database"}, "values": {"sites": {"La": {"Vzz_1e21_V_per_m2": null}, "Y": {"Vzz_1e21_V_per_m2": -4.33, "asymmetry": 0.0}, "Ni": {"Vzz_1e21_V_per_m2": 2.1, "asymmetry": 0.0, "isotope": "61Ni", "quadrupole_coupling_size_MHz": 8.24, "highest_NQR_line_MHz": 4.12}, "B": {"Vzz_1e21_V_per_m2": -1.44, "asymmetry": 0.0, "Vzz_axis": "along c (towards a neighbouring N)", "isotope": "11B", "quadrupole_coupling_size_MHz": 1.41, "highest_NQR_line_MHz": 0.705}, "N1": {"Vzz_1e21_V_per_m2": -2.02, "asymmetry": 0.0, "isotope": "14N", "quadrupole_coupling_size_MHz": 1.0, "highest_NQR_line_MHz": 0.75}, "N2": {"Vzz_1e21_V_per_m2": -0.22, "asymmetry": 0.0, "isotope": "14N", "quadrupole_coupling_size_MHz": 0.111, "highest_NQR_line_MHz": 0.083}}}, "ground_state": {"method": "r²SCAN", "program": "our DFT code", "energy_above_hull_meV_per_atom": 47, "magnetic_order": "none"}, "notes_on_the_results": {"notes": ["In 10²¹ V/m², Vzz comes out as +0.07 (asymmetry 0.00) at La. That isn't given as a value, since it changes much with the k-points.", "By Löwdin's projections, B's p orbital along the axis of Vzz holds 0.89 electrons, and the two across it 0.83 each on average. These counts move charge from anions to cations, so they compare only between sites with like neighbours, and to about 0.03 electron. In our tests an imbalance of under 0.2 electron followed the gradient poorly.", "At Y, Ni, N1 and N2, a coarser mesh of k-points may change the gradient by up to a quarter, or by 0.04 × 10²¹ V/m² where it is small."]}, "run_times": {"this_property": ["Our DFT code, r²SCAN single point with electric field gradients, 2 runs (10 atoms): 11 s (1,600 k-points) and 17 s (3,125 k-points) on 16 vCPUs (AMD EPYC).", "Our DFT code, r²SCAN single point (10 atoms, 675 k-points): 20 s on 4 vCPUs (AMD EPYC).", "Together these used 8.8 vCPU-minutes."]}}